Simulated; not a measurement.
{"series": "ZrO2 with n Mg on cation sites and n anion vacancies, in a cell of 32 formula units, as a (111) film at -2% strain", "what_changes": "the number n", "about": "These values are gathered from the members' own records, and the series may have further members that aren't given here. A pair of members is compared in the methods that have both. The methods disagree on it if two put it in opposite orders, each by more than any stated margin, and it's otherwise too close to tell if one is within that margin. Signs are counted likewise. A percentage is null where the mean size is within the margin. Agreement between methods doesn't show that they're right.", "quantities": [{"quantity": "the tetragonal (P4₂/nmc) phase's energy over that of the polar phase in the film's named orientation, in meV per formula unit", "methods_and_checks": ["DFT, from structures that the learned potential PET-MAD proposed. Each semilocal functional has its own relaxations, and any other method is a single point on those of r²SCAN+rVV10. A film is a bulk cell, strained from its own composition's stress-free polar phase. This phase takes its lowest orientation on that plane in r²SCAN+rVV10, while the polar one that it's set against isn't turned. The other methods mostly keep that orientation, which needn't be their lowest. The nearest checks against measurements follow, for r²SCAN+rVV10. The tetragonal phase's energy over the monoclinic's at 0 K, against the heats of that change in hot HfO2 and ZrO2: 28% too high on 2 values (mark 30%); the change is 98% off. This missed our marks. Whether the dopants with which one lab found a high remanent polarisation (Y, La, Sr, Ba, Nd, Sm and Er) favour polar over monoclinic HfO2, at 6.25%, more than those with a low one (Al, Ga, In, Mg, Co and Ni): 42 of 42 pairs go the right way. This met our marks. The order within either group wasn't tested. Which way HfO2's phases move with more Y, Sr, Ba, Mg or Ce, against experiment: 5 of 6 go the right way. This met our marks. The wrong one is Mg's."], "members": [{"member": "n = 0 (Zr32O64)", "r²SCAN+rVV10": 8.3, "r²SCAN": 10.9, "PBEsol": 7.7, "LDA": -9.1, "HSE06": 11.9}, {"member": "n = 1 (Zr31MgO63)", "r²SCAN+rVV10": -3.8, "r²SCAN": 0.9, "PBEsol": -3.6, "LDA": -21.3, "HSE06": 1.9}, {"member": "n = 2 (Zr30Mg2O62)", "note": "No value, as the polar phase relaxed to a structure nearer to the tetragonal phase."}], "agreement": {"margin": 2.0, "all methods": {"on_each_member's_sign": {"agree": 0, "disagree": 1, "too_close_to_tell": 1}, "on_each_pair's_order": {"agree": 1, "disagree": 0}}, "r²SCAN against r²SCAN+rVV10": {"on_each_member's_sign": {"agree": 1, "disagree": 0, "too_close_to_tell": 1}, "on_each_pair's_order": {"agree": 1, "disagree": 0}, "mean_difference": 3.65, "mean_absolute_difference_as_percent_of_the_mean_size": 60.3, "mean_absolute_difference_in_changes_between_members_as_percent_of_their_mean_size": 17.4}, "PBEsol against r²SCAN+rVV10": {"on_each_member's_sign": {"agree": 2, "disagree": 0}, "on_each_pair's_order": {"agree": 1, "disagree": 0}, "mean_difference": -0.2, "mean_absolute_difference_as_percent_of_the_mean_size": 6.6, "mean_absolute_difference_in_changes_between_members_as_percent_of_their_mean_size": 6.6}, "LDA against r²SCAN+rVV10": {"on_each_member's_sign": {"agree": 1, "disagree": 1}, "on_each_pair's_order": {"agree": 1, "disagree": 0}, "mean_difference": -17.4, "mean_absolute_difference_as_percent_of_the_mean_size": 288.4, "mean_absolute_difference_in_changes_between_members_as_percent_of_their_mean_size": 0.8}, "HSE06 against r²SCAN+rVV10": {"on_each_member's_sign": {"agree": 1, "disagree": 0, "too_close_to_tell": 1}, "on_each_pair's_order": {"agree": 1, "disagree": 0}, "mean_difference": 4.65, "mean_absolute_difference_as_percent_of_the_mean_size": 76.9, "mean_absolute_difference_in_changes_between_members_as_percent_of_their_mean_size": 17.4}}}, {"quantity": "the best-oriented polar phase's energy over that of the polar phase in the film's named orientation, in meV per formula unit", "methods_and_checks": ["DFT, from structures that the learned potential PET-MAD proposed. Each semilocal functional has its own relaxations, and any other method is a single point on those of r²SCAN+rVV10. A film is a bulk cell, strained from its own composition's stress-free polar phase. This phase takes its lowest orientation on that plane in r²SCAN+rVV10, while the polar one that it's set against isn't turned. The other methods mostly keep that orientation, which needn't be their lowest. The nearest checks against measurements follow, for r²SCAN+rVV10. The tetragonal phase's energy over the monoclinic's at 0 K, against the heats of that change in hot HfO2 and ZrO2: 28% too high on 2 values (mark 30%); the change is 98% off. This missed our marks. Whether the dopants with which one lab found a high remanent polarisation (Y, La, Sr, Ba, Nd, Sm and Er) favour polar over monoclinic HfO2, at 6.25%, more than those with a low one (Al, Ga, In, Mg, Co and Ni): 42 of 42 pairs go the right way. This met our marks. The order within either group wasn't tested. Which way HfO2's phases move with more Y, Sr, Ba, Mg or Ce, against experiment: 5 of 6 go the right way. This met our marks. The wrong one is Mg's."], "members": [{"member": "n = 0 (Zr32O64)", "r²SCAN+rVV10": -0.4, "r²SCAN": -0.4, "PBEsol": -0.4, "LDA": -0.3, "HSE06": -0.4}, {"member": "n = 1 (Zr31MgO63)", "r²SCAN+rVV10": 0.0, "r²SCAN": 0.0, "PBEsol": 0.0, "LDA": 0.0, "HSE06": 0.0}, {"member": "n = 2 (Zr30Mg2O62)", "note": "No value, as the polar phase relaxed to a structure nearer to the tetragonal phase."}], "agreement": {"margin": 2.0, "all methods": {"on_each_member's_sign": {"agree": 0, "disagree": 0, "too_close_to_tell": 2}, "on_each_pair's_order": {"agree": 0, "disagree": 0, "too_close_to_tell": 1}}, "r²SCAN against r²SCAN+rVV10": {"on_each_member's_sign": {"agree": 0, "disagree": 0, "too_close_to_tell": 2}, "on_each_pair's_order": {"agree": 0, "disagree": 0, "too_close_to_tell": 1}, "mean_difference": 0.0, "mean_absolute_difference_as_percent_of_the_mean_size": null, "mean_absolute_difference_in_changes_between_members_as_percent_of_their_mean_size": null}, "PBEsol against r²SCAN+rVV10": {"on_each_member's_sign": {"agree": 0, "disagree": 0, "too_close_to_tell": 2}, "on_each_pair's_order": {"agree": 0, "disagree": 0, "too_close_to_tell": 1}, "mean_difference": 0.0, "mean_absolute_difference_as_percent_of_the_mean_size": null, "mean_absolute_difference_in_changes_between_members_as_percent_of_their_mean_size": null}, "LDA against r²SCAN+rVV10": {"on_each_member's_sign": {"agree": 0, "disagree": 0, "too_close_to_tell": 2}, "on_each_pair's_order": {"agree": 0, "disagree": 0, "too_close_to_tell": 1}, "mean_difference": 0.05, "mean_absolute_difference_as_percent_of_the_mean_size": null, "mean_absolute_difference_in_changes_between_members_as_percent_of_their_mean_size": null}, "HSE06 against r²SCAN+rVV10": {"on_each_member's_sign": {"agree": 0, "disagree": 0, "too_close_to_tell": 2}, "on_each_pair's_order": {"agree": 0, "disagree": 0, "too_close_to_tell": 1}, "mean_difference": 0.0, "mean_absolute_difference_as_percent_of_the_mean_size": null, "mean_absolute_difference_in_changes_between_members_as_percent_of_their_mean_size": null}}}, {"quantity": "the polar phase's gap, in eV", "methods_and_checks": ["DFT, from structures that the learned potential PET-MAD proposed. Each semilocal functional has its own relaxations, and any other method is a single point on those of r²SCAN+rVV10. A film is a bulk cell, strained from its own composition's stress-free polar phase. The gap counts a defect's level. The nearest checks against measurements follow. The HSE06 gap, against a film of Hf0.5Zr0.5O2: 6% too high on 1 value (mark 10%). This met our marks."], "members": [{"member": "n = 0 (Zr32O64)", "r²SCAN+rVV10": 4.45, "r²SCAN": 4.44, "PBEsol": 3.9, "LDA": 3.94, "HSE06": 5.57}, {"member": "n = 1 (Zr31MgO63)", "r²SCAN+rVV10": 4.02, "r²SCAN": 4.08, "PBEsol": 3.61, "LDA": 3.58, "HSE06": 5.17}, {"member": "n = 2 (Zr30Mg2O62)", "note": "No value, as the polar phase relaxed to a structure nearer to the tetragonal phase."}], "agreement": {"margin": 0.03, "all methods": {"on_each_member's_sign": {"agree": 2, "disagree": 0}, "on_each_pair's_order": {"agree": 1, "disagree": 0}}, "r²SCAN against r²SCAN+rVV10": {"on_each_member's_sign": {"agree": 2, "disagree": 0}, "on_each_pair's_order": {"agree": 1, "disagree": 0}, "mean_difference": 0.025, "mean_absolute_difference_as_percent_of_the_mean_size": 0.8, "mean_absolute_difference_in_changes_between_members_as_percent_of_their_mean_size": 16.3}, "PBEsol against r²SCAN+rVV10": {"on_each_member's_sign": {"agree": 2, "disagree": 0}, "on_each_pair's_order": {"agree": 1, "disagree": 0}, "mean_difference": -0.48, "mean_absolute_difference_as_percent_of_the_mean_size": 11.3, "mean_absolute_difference_in_changes_between_members_as_percent_of_their_mean_size": 32.6}, "LDA against r²SCAN+rVV10": {"on_each_member's_sign": {"agree": 2, "disagree": 0}, "on_each_pair's_order": {"agree": 1, "disagree": 0}, "mean_difference": -0.475, "mean_absolute_difference_as_percent_of_the_mean_size": 11.2, "mean_absolute_difference_in_changes_between_members_as_percent_of_their_mean_size": 16.3}, "HSE06 against r²SCAN+rVV10": {"on_each_member's_sign": {"agree": 2, "disagree": 0}, "on_each_pair's_order": {"agree": 1, "disagree": 0}, "mean_difference": 1.14, "mean_absolute_difference_as_percent_of_the_mean_size": 26.8, "mean_absolute_difference_in_changes_between_members_as_percent_of_their_mean_size": 7.0}}}, {"quantity": "the barrier to uniform reversal by the tetragonal structure, in meV per formula unit", "methods_and_checks": ["DFT, from structures that the learned potential PET-MAD proposed. Each semilocal functional has its own relaxations, and any other method is a single point on those of r²SCAN+rVV10. A film is a bulk cell, strained from its own composition's stress-free polar phase. A barrier is its top over the starting state, so it leaves out the larger climb from any lower structure on the way. Barriers have no measured values. The nearest checks against measurements follow, for r²SCAN+rVV10. The steepest slope of a uniform reversal's energy against its polarisation, on the route where it's least, against the coercive fields along c of (111) HfO2 films with Ce, Y or Zr: 7.7 times as large on 5 values (mark 50%). This missed our marks. Films switch by nuclei and moving walls."], "members": [{"member": "n = 0 (Zr32O64)", "r²SCAN+rVV10": 34.4, "r²SCAN": 31.0, "PBEsol": 33.0, "LDA": 32.2, "HSE06": 29.2}, {"member": "n = 1 (Zr31MgO63)", "note": "Its own record lists a doubt. The free path reaches the same state as the route by the tetragonal structure over a lower top whose rows are also in step, so that band's barrier may be only an upper bound. The rest of the free path needn't be uniform, though.", "r²SCAN": 25.5, "PBEsol": 25.2, "LDA": 22.7, "HSE06": 24.1}, {"member": "n = 2 (Zr30Mg2O62)", "note": "No value, as the polar phase relaxed to a structure nearer to the tetragonal phase."}]}, {"quantity": "the barrier to uniform reversal across the cation planes, in meV per formula unit", "methods_and_checks": ["DFT, from structures that the learned potential PET-MAD proposed. Each semilocal functional has its own relaxations, and any other method is a single point on those of r²SCAN+rVV10. A film is a bulk cell, strained from its own composition's stress-free polar phase. A barrier is its top over the starting state, so it leaves out the larger climb from any lower structure on the way. Barriers have no measured values. The nearest checks against measurements follow, for r²SCAN+rVV10. The steepest slope of a uniform reversal's energy against its polarisation, on the route where it's least, against the coercive fields along c of (111) HfO2 films with Ce, Y or Zr: 7.7 times as large on 5 values (mark 50%). This missed our marks. Films switch by nuclei and moving walls."], "members": [{"member": "n = 0 (Zr32O64)", "r²SCAN+rVV10": 112.6, "r²SCAN": 126.2, "PBEsol": 119.5, "LDA": 115.5, "HSE06": 147.1}, {"member": "n = 1 (Zr31MgO63)", "r²SCAN+rVV10": 111.5, "r²SCAN": 122.8, "PBEsol": 116.9, "LDA": 113.6, "HSE06": 141.7}, {"member": "n = 2 (Zr30Mg2O62)", "note": "No value, as the polar phase relaxed to a structure nearer to the tetragonal phase."}], "agreement": {"margin": 2.0, "all methods": {"on_each_member's_sign": {"agree": 2, "disagree": 0}, "on_each_pair's_order": {"agree": 0, "disagree": 0, "too_close_to_tell": 1}}, "r²SCAN against r²SCAN+rVV10": {"on_each_member's_sign": {"agree": 2, "disagree": 0}, "on_each_pair's_order": {"agree": 0, "disagree": 0, "too_close_to_tell": 1}, "mean_difference": 12.5, "mean_absolute_difference_as_percent_of_the_mean_size": 11.1, "mean_absolute_difference_in_changes_between_members_as_percent_of_their_mean_size": null}, "PBEsol against r²SCAN+rVV10": {"on_each_member's_sign": {"agree": 2, "disagree": 0}, "on_each_pair's_order": {"agree": 0, "disagree": 0, "too_close_to_tell": 1}, "mean_difference": 6.15, "mean_absolute_difference_as_percent_of_the_mean_size": 5.5, "mean_absolute_difference_in_changes_between_members_as_percent_of_their_mean_size": null}, "LDA against r²SCAN+rVV10": {"on_each_member's_sign": {"agree": 2, "disagree": 0}, "on_each_pair's_order": {"agree": 0, "disagree": 0, "too_close_to_tell": 1}, "mean_difference": 2.5, "mean_absolute_difference_as_percent_of_the_mean_size": 2.2, "mean_absolute_difference_in_changes_between_members_as_percent_of_their_mean_size": null}, "HSE06 against r²SCAN+rVV10": {"on_each_member's_sign": {"agree": 2, "disagree": 0}, "on_each_pair's_order": {"agree": 0, "disagree": 0, "too_close_to_tell": 1}, "mean_difference": 32.3, "mean_absolute_difference_as_percent_of_the_mean_size": 28.9, "mean_absolute_difference_in_changes_between_members_as_percent_of_their_mean_size": null}}}, {"quantity": "the barrier on the lowest free path found, in meV per formula unit", "methods_and_checks": ["DFT, from structures that the learned potential PET-MAD proposed. Each semilocal functional has its own relaxations, and any other method is a single point on those of r²SCAN+rVV10. A film is a bulk cell, strained from its own composition's stress-free polar phase. A barrier is its top over the starting state, so it leaves out the larger climb from any lower structure on the way. On a free path the rows of atoms needn't reverse in step, so its barrier depends on the cell's size. The main method is r²SCAN+rVV10. The other methods have only the saddle that is highest in the main one. Barriers have no measured values. The nearest checks against measurements follow, for r²SCAN+rVV10. The steepest slope of a uniform reversal's energy against its polarisation, on the route where it's least, against the coercive fields along c of (111) HfO2 films with Ce, Y or Zr: 7.7 times as large on 5 values (mark 50%). This missed our marks. Films switch by nuclei and moving walls."], "members": [{"member": "n = 0 (Zr32O64)", "r²SCAN+rVV10": 24.1, "r²SCAN": 25.2, "PBEsol": 22.7, "LDA": 24.8, "HSE06": 28.8}, {"member": "n = 1 (Zr31MgO63)", "note": "Its rows are in step at its top.", "r²SCAN+rVV10": 19.6, "r²SCAN": 18.8, "PBEsol": 18.1, "LDA": 14.4, "HSE06": 17.5}, {"member": "n = 2 (Zr30Mg2O62)", "note": "No value, as the polar phase relaxed to a structure nearer to the tetragonal phase."}], "agreement": {"margin": 2.0, "all methods": {"on_each_member's_sign": {"agree": 2, "disagree": 0}, "on_each_pair's_order": {"agree": 1, "disagree": 0}}, "r²SCAN against r²SCAN+rVV10": {"on_each_member's_sign": {"agree": 2, "disagree": 0}, "on_each_pair's_order": {"agree": 1, "disagree": 0}, "mean_difference": 0.15, "mean_absolute_difference_as_percent_of_the_mean_size": 4.3, "mean_absolute_difference_in_changes_between_members_as_percent_of_their_mean_size": 42.2}, "PBEsol against r²SCAN+rVV10": {"on_each_member's_sign": {"agree": 2, "disagree": 0}, "on_each_pair's_order": {"agree": 1, "disagree": 0}, "mean_difference": -1.45, "mean_absolute_difference_as_percent_of_the_mean_size": 6.6, "mean_absolute_difference_in_changes_between_members_as_percent_of_their_mean_size": 2.2}, "LDA against r²SCAN+rVV10": {"on_each_member's_sign": {"agree": 2, "disagree": 0}, "on_each_pair's_order": {"agree": 1, "disagree": 0}, "mean_difference": -2.25, "mean_absolute_difference_as_percent_of_the_mean_size": 13.5, "mean_absolute_difference_in_changes_between_members_as_percent_of_their_mean_size": 131.1}, "HSE06 against r²SCAN+rVV10": {"on_each_member's_sign": {"agree": 2, "disagree": 0}, "on_each_pair's_order": {"agree": 1, "disagree": 0}, "mean_difference": 1.3, "mean_absolute_difference_as_percent_of_the_mean_size": 15.6, "mean_absolute_difference_in_changes_between_members_as_percent_of_their_mean_size": 151.1}}}, {"quantity": "the polarisation that reverses by the tetragonal structure, in μC/cm²", "methods_and_checks": ["DFT, from structures that the learned potential PET-MAD proposed. Each semilocal functional has its own relaxations, and any other method is a single point on those of r²SCAN+rVV10. A film is a bulk cell, strained from its own composition's stress-free polar phase. The nearest checks against measurements follow, for r²SCAN+rVV10. The polarisation by the tetragonal route, against spontaneous ones inferred from Y-doped HfO2 films: 12% off on 3 values (mark 20%). This met our marks. That polarisation, against √3 times the remanent one of (111) HfO2 films with Ce, Y or Zr: 2.1 times as large on 5 values (mark 20%); the changes are 46% off; 2 of 2 go the right way. This missed our marks. A remanent value counts only the part of a film that is polar and switches."], "members": [{"member": "n = 0 (Zr32O64)", "r²SCAN+rVV10": 58.1, "r²SCAN": 56.1, "PBEsol": 58.6, "LDA": 60.5}, {"member": "n = 1 (Zr31MgO63)", "r²SCAN+rVV10": 52.3, "r²SCAN": 50.5, "PBEsol": 52.9, "LDA": 54.2}, {"member": "n = 2 (Zr30Mg2O62)", "note": "No value, as the polar phase relaxed to a structure nearer to the tetragonal phase."}], "agreement": {"margin": 0.3, "all methods": {"on_each_member's_sign": {"agree": 2, "disagree": 0}, "on_each_pair's_order": {"agree": 1, "disagree": 0}}, "r²SCAN against r²SCAN+rVV10": {"on_each_member's_sign": {"agree": 2, "disagree": 0}, "on_each_pair's_order": {"agree": 1, "disagree": 0}, "mean_difference": -1.9, "mean_absolute_difference_as_percent_of_the_mean_size": 3.4, "mean_absolute_difference_in_changes_between_members_as_percent_of_their_mean_size": 3.4}, "PBEsol against r²SCAN+rVV10": {"on_each_member's_sign": {"agree": 2, "disagree": 0}, "on_each_pair's_order": {"agree": 1, "disagree": 0}, "mean_difference": 0.55, "mean_absolute_difference_as_percent_of_the_mean_size": 1.0, "mean_absolute_difference_in_changes_between_members_as_percent_of_their_mean_size": 1.7}, "LDA against r²SCAN+rVV10": {"on_each_member's_sign": {"agree": 2, "disagree": 0}, "on_each_pair's_order": {"agree": 1, "disagree": 0}, "mean_difference": 2.15, "mean_absolute_difference_as_percent_of_the_mean_size": 3.9, "mean_absolute_difference_in_changes_between_members_as_percent_of_their_mean_size": 8.6}}}, {"quantity": "the polarisation that reverses across the cation planes, in μC/cm²", "methods_and_checks": ["DFT, from structures that the learned potential PET-MAD proposed. Each semilocal functional has its own relaxations, and any other method is a single point on those of r²SCAN+rVV10. A film is a bulk cell, strained from its own composition's stress-free polar phase. The nearest checks against measurements follow, for r²SCAN+rVV10. The polarisation by the tetragonal route, against spontaneous ones inferred from Y-doped HfO2 films: 12% off on 3 values (mark 20%). This met our marks. That polarisation, against √3 times the remanent one of (111) HfO2 films with Ce, Y or Zr: 2.1 times as large on 5 values (mark 20%); the changes are 46% off; 2 of 2 go the right way. This missed our marks. A remanent value counts only the part of a film that is polar and switches."], "members": [{"member": "n = 0 (Zr32O64)", "r²SCAN+rVV10": 64.1, "r²SCAN": 65.4, "PBEsol": 64.1, "LDA": 64.1}, {"member": "n = 1 (Zr31MgO63)", "r²SCAN+rVV10": 64.1, "r²SCAN": 65.4, "PBEsol": 64.1, "LDA": 64.7}, {"member": "n = 2 (Zr30Mg2O62)", "note": "No value, as the polar phase relaxed to a structure nearer to the tetragonal phase."}], "agreement": {"margin": 0.3, "all methods": {"on_each_member's_sign": {"agree": 2, "disagree": 0}, "on_each_pair's_order": {"agree": 0, "disagree": 0, "too_close_to_tell": 1}}, "r²SCAN against r²SCAN+rVV10": {"on_each_member's_sign": {"agree": 2, "disagree": 0}, "on_each_pair's_order": {"agree": 0, "disagree": 0, "too_close_to_tell": 1}, "mean_difference": 1.3, "mean_absolute_difference_as_percent_of_the_mean_size": 2.0, "mean_absolute_difference_in_changes_between_members_as_percent_of_their_mean_size": null}, "PBEsol against r²SCAN+rVV10": {"on_each_member's_sign": {"agree": 2, "disagree": 0}, "on_each_pair's_order": {"agree": 0, "disagree": 0, "too_close_to_tell": 1}, "mean_difference": 0.0, "mean_absolute_difference_as_percent_of_the_mean_size": 0.0, "mean_absolute_difference_in_changes_between_members_as_percent_of_their_mean_size": null}, "LDA against r²SCAN+rVV10": {"on_each_member's_sign": {"agree": 2, "disagree": 0}, "on_each_pair's_order": {"agree": 0, "disagree": 0, "too_close_to_tell": 1}, "mean_difference": 0.3, "mean_absolute_difference_as_percent_of_the_mean_size": 0.5, "mean_absolute_difference_in_changes_between_members_as_percent_of_their_mean_size": null}}}]}